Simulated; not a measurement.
{"formula": "AgRhIO6", "space_group": "P-31c", "property": "electric field gradients and quadrupole couplings", "method": {"name": "r²SCAN", "program": "dft", "known_error": "In our tests on 74 crystals, none a known magnet or with a U, 83 quadrupole couplings lay typically 10% from the measured ones, but small ones can be far off, and in four salts with nearly degenerate d orbitals Fe's Mössbauer splittings were mostly 1.6 to 3 times too large."}, "notes": ["The gradients are for atoms at rest. Vzz is the tensor's principal value of largest size. A coupling is the size of eQVzz/h, for the isotope's tabulated quadrupole moment Q (Stone, IAEA, INDC(NDS)-0833, 2021).", "Spin–orbit coupling is left out, which can move the gradients at and beside I. In our tests it moved some heavy elements' by next to nothing, and Bi's in Bi₂Se₃ by over half.", "The gradients are those of the magnetic state, whose order, uneven filling of the orbitals or slight distortion can give a site a gradient or an asymmetry that the structure's symmetry forbids. Where it makes a site's atoms differ, the largest is given. An NQR line leaves out the hyperfine field of that order, which would split it.", "The remaining notes are on the crystal's structure and ground state.", "Without a U, r²SCAN can turn an insulating oxide or halide with moments into a metal.", "The magnetic orders were compared without spin–orbit coupling, which is strong on Rh, and can change which is lowest.", "r²SCAN can give a metal moments that are too large, or that the real one lacks, and can choose the wrong order."], "caution": "Some of these results are doubtful; see the notes after them.", "values": {"sites": {"Ag": {"Vzz_1e21_V_per_m2": -1.02, "asymmetry": 0.0}, "Rh": {"Vzz_1e21_V_per_m2": -6.14, "asymmetry": 0.0}, "I": {"Vzz_1e21_V_per_m2": 7.6, "asymmetry": 0.0, "Vzz_axis": "along c", "isotope": "127I", "quadrupole_coupling_size_MHz": 126, "highest_NQR_line_MHz": 37.9}, "O": {"Vzz_1e21_V_per_m2": -13.0, "asymmetry": 0.82, "isotope": "17O", "quadrupole_coupling_size_MHz": 8.03, "highest_NQR_line_MHz": 2.19}}}, "structure": {"cell": {"a": 5.173, "c": 9.817}, "sites": [["Ag", "2b", 0, 0, 0], ["Rh", "2c", "1/3", "2/3", 0.25], ["I", "2d", "2/3", "1/3", 0.25], ["O", "12i", 0.0106, 0.3756, 0.6406]], "relaxed_in": "r²SCAN", "starting_structure": "a calculated one from the Alexandria database"}, "ground_state": {"method": "r²SCAN", "program": "dft", "energy_above_hull_meV_per_atom": 49, "magnetic_order": "ferromagnetic", "kind_of_order_is_decided_in_this_method": false}, "notes_on_the_results": {"notes": ["By Löwdin's projections, I's p orbital along the axis of Vzz holds 0.82 electrons, and the two across it 0.85 each on average. These counts move charge from anions to cations, so they compare only between sites with like neighbours, and to about 0.03 electron. In our tests an imbalance of under 0.2 electron followed the gradient poorly.", "At Ag, Rh and O, a coarser mesh of k-points may change the gradient by up to a quarter, or by 0.04 × 10²¹ V/m² where it is small.", "Where the asymmetry is near 1, Vzz's sign and axis say little.", "The remaining notes are on the crystal's structure and ground state.", "The magnetic order is undecided, since the lowest states are too close to rank with confidence.", "The Ag and Rh ions lie on a symmetry axis and, by a rough count from the net moment, may have their d level partly filled, and no run started from a Jahn–Teller distortion that alternates from ion to ion. So r²SCAN could have missed a gap that needs such a distortion, or an order of the orbitals or charges."]}, "run_times": {"this_property": ["r²SCAN single point with electric field gradients, 2 runs (18 atoms, spin-polarised): 27 s (500 k-points) and 74 s (1,008 k-points) on 16 vCPUs (Intel Xeon).", "r²SCAN single point (18 atoms, 500 k-points, spin-polarised): 35 s on 16 vCPUs (Intel Xeon).", "Together these used 36 vCPU-minutes."]}}